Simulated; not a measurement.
{"formula": "ScPtCuAl", "space_group": "F-43m", "property": "plasma frequency and Fermi velocity", "method": {"name": "r²SCAN", "program": "The DFT code and BoltzTraP2 26.3.1", "known_error": "In our tests on 28 metals, its plasma frequencies missed the measured ones by 13% in the median and were mostly too high, most of all in the magnets Fe and FeSn, at 1.7 and 2.6 times the measured."}, "notes": ["BoltzTraP2 interpolated the bands from 120 irreducible k-points. The sums over the Fermi surface are at 300 K, without spin–orbit coupling. The plasma frequency is Drude's, unscreened. All electrons are taken to have one mean free path λ, which isn't calculated. Correlations that make electrons heavier are left out."], "values": {"plasma_frequency_eV": 5.34, "rms_fermi_velocity_1e5_m_per_s": 6.24, "resistivity_times_mean_free_path_1e-16_ohm_m2": 11.1}, "structure": {"cell": {"a": 6.265}, "sites": [["Sc", "4a", 0, 0, 0], ["Pt", "4c", 0.25, 0.25, 0.25], ["Cu", "4d", 0.75, 0.75, 0.75], ["Al", "4b", 0.5, 0.5, 0.5]], "relaxed_in": "r²SCAN", "starting_structure": "a calculated one from the Open Quantum Materials Database"}, "ground_state": {"method": "r²SCAN", "program": "dft", "energy_above_hull_meV_per_atom": 70, "magnetic_order": "none"}, "notes_on_the_results": {"notes": ["On their own k-mesh, these sums have 0.43 states per eV and atom at the Fermi level."]}, "run_times": {"this_property": ["r²SCAN single point with band energies, 3 runs (4 atoms, 9×9×9 k-mesh): from 8 s (bands at 56 k-points) to 19 s (bands at 320 k-points) on 4 vCPUs (AMD EPYC), summing to 37 s.", "BoltzTraP2, band interpolation and Boltzmann transport, 2 runs (4 atoms, 4 bands): 10 s (56 irreducible k-points) and 11 s (120 irreducible k-points) on 4 vCPUs (AMD EPYC).", "Together these used 3.9 vCPU-minutes."]}}